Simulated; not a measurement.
{"series": "MoF5* + SiI3* → MoF4* + SiFI3*, on the clean faces of conductors", "what_changes": "the face", "about": "These values are gathered from the members' own records, and the series may have further members that aren't given here. A pair of members is compared in the methods that have both. The methods disagree on it if two put it in opposite orders, each by more than any stated margin, and it's otherwise too close to tell if one is within that margin. Signs are counted likewise. A percentage is null where the mean size is within the margin. Agreement between methods doesn't show that they're right.", "quantities": [{"quantity": "the reaction's energy, in eV", "methods_and_checks": ["Plane-wave PAW DFT. rev-vdW-DF2 made the structures and vibrations, from starts that learned potentials proposed, and r²SCAN+rVV10, optB88-vdW and RPBE are single points on those structures. optB88-vdW is close kin to rev-vdW-DF2, so their agreement shows little, and RPBE has no dispersion, so it binds large fragments too weakly. A star marks what is adsorbed. Each fragment is alone in its cell on a clean face, where a film that grows is crowded and rough. Energies are electronic, with no zero-point energy unless they say so. Against 9 binding energies of H, O and small molecules on Ru, Rh and Ir, derived from measurements, the mean absolute error was 0.33 eV (29% of the mean size) in rev-vdW-DF2, 0.49 (43%) in r²SCAN+rVV10, 0.33 (29%) in optB88-vdW and 0.29 (25%) in RPBE. In rev-vdW-DF2, all of them were too strong. RPBE's error is mostly that of NH₃ and two alkanes, which it binds too weakly or not at all. In rev-vdW-DF2, 7 differences between them of over 0.2 eV (0.61 on average) were 25% off, and 100% had the right sign. So rev-vdW-DF2 missed our pass mark (0.2 eV and 25%, with differences under 50% off and 85% right in sign). Trends between faces are barely tested. No measured case had a halogen, a precursor or a large ligand, or was on Mo or a compound. In all 26 whole reactions that were checked against tabulated enthalpies (of metal halides, carbonyls and RuO₄), all four methods put the way from the gaseous precursor to the film too far uphill, by a mean 1.6 to 1.9 eV a molecule (47% to 57% of the mean size). Their spread doesn't show this error, and how it's shared among the steps is unknown."], "members": [{"member": "Mo₃Si(110)", "note": "MoF4* is 0.25 eV higher in rev-vdW-DF2 in the lowest pose found with no bond past the usual limit.", "rev-vdW-DF2": -0.71, "r²SCAN+rVV10": -0.63}, {"member": "Mo₅Si₃(110)", "note": "SiFI3* is taken as it lands from the gas, with no full bond from its Si to the slab. A form with one may be much lower, and may be the one in which it lands on another face.", "rev-vdW-DF2": 1.01, "r²SCAN+rVV10": 0.94, "optB88-vdW": 0.88, "RPBE": 0.19}, {"member": "hexagonal MoSi₂(10-11)", "note": "SiFI3* is taken as it lands from the gas, with no full bond from its Si to the slab. A form with one may be much lower, and may be the one in which it lands on another face. MoF5* moves an atom of the slab by 1.09 Å, so it doesn't simply lie on the face as that was cut. SiI3* moves an atom of the slab by 0.9 Å, so it doesn't simply lie on the face as that was cut. MoF4* moves an atom of the slab by 0.98 Å, so it doesn't simply lie on the face as that was cut.", "rev-vdW-DF2": 0.39, "r²SCAN+rVV10": 0.66, "optB88-vdW": 0.23, "RPBE": -0.22}, {"member": "tetragonal MoSi₂(110)", "rev-vdW-DF2": -0.89, "r²SCAN+rVV10": -0.94, "optB88-vdW": -0.94, "RPBE": -0.75}, {"member": "tetragonal MoSi₂(112)", "note": "SiFI3* is taken as it lands from the gas, with no full bond from its Si to the slab. A form with one may be much lower, and may be the one in which it lands on another face. ", "r²SCAN+rVV10": -0.45, "optB88-vdW": -0.62, "RPBE": -0.58}]}, {"quantity": "the barrier, as the rise from the reactants to the highest of them, the top and the products, in eV"}]}